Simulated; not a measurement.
{"formula": "Mg2Sc3TiS8", "space_group": "R-3m", "property": "band gap", "method": {"name": "HSE06, without phonons or spin–orbit coupling", "program": "dft", "known_error": "In our tests on 44 magnetic insulators of 3d metals, HSE06 missed the measured gap, mostly an edge of absorption, by 0.7 eV on average, and was usually too wide."}, "notes": ["The least direct gap is taken within one spin.", "HSE06's band edges were sought on its k-mesh, at points where the ground state's bands lie at or near their edges, and where its own levels pointed to a narrower gap. So a place that symmetry doesn't fix is usually taken from those bands, and is only rough.", "HSE06 can hold up moments and open a false gap in a compound that is really a metal, as many with one d electron or a mixed valence are.", "Coordinates of k are in the reciprocal axes of the conventional cell.", "The remaining notes are on the crystal's structure and ground state.", "r²SCAN can choose the wrong magnetic order, or give one to a crystal that really has none."], "caution": "The crystal's structure or ground state is in some doubt; see the notes after the results.", "structure": {"cell": {"a": 7.519, "c": 18.199}, "sites": [["Mg", "6c", 0, 0, 0.3752], ["Sc", "9d", 0.5, 0, 0.5], ["Ti", "3a", 0, 0, 0], ["S", "6c", 0, 0, 0.242], ["S", "18h", 0.1547, 0.8453, 0.0833]], "relaxed_in": "r²SCAN", "starting_structure": "a calculated one from the Materials Project"}, "values": {"band_gap_eV": 1.73, "gap_type": "indirect", "valence_top_at": "near k = (0.25, 0.46, 0.42)", "conduction_bottom_at": "Γ", "least_direct_gap_eV": 2.1, "least_direct_gap_at": "Γ", "sizes_of_the_largest_moments_within_atomic_spheres_μB": {"Ti": 0.81}}, "ground_state": {"method": "r²SCAN", "program": "dft", "energy_above_hull_meV_per_atom": 23, "band_gap_eV": 0.17, "magnetic_order": "ferromagnetic", "kind_of_order_is_decided_in_this_method": false}, "notes_on_the_results": {"notes": ["Both edges belong to the majority spin.", "The remaining notes are on the crystal's structure and ground state.", "The magnetic order is undecided, since the lowest states are too close to rank with confidence.", "The gap depends on the order: in r²SCAN and on the same k-points, another state, with opposed spins and no net moment, has a gap that is 0.11 eV wider.", "Calculated moments can open a gap as narrow as this crystal's in one that is really a metal, as r²SCAN's do in TaSe₂, though a real gap may also be wider."]}, "run_times": {"this_property": ["HSE06 single point with band energies, 2 runs (14 atoms, 3×3×3 k-mesh, spin-polarised): 35 s (bands at 3 k-points) and 37 s (bands at 4 k-points) on 16 vCPUs (AMD EPYC)."]}}